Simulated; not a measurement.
{"formula": "Sr2ScRhO6", "space_group": "Fm-3m", "property": "band gap", "method": {"name": "HSE06, without phonons or spin–orbit coupling", "program": "dft", "known_error": "In our one test on a magnet of a 4d or 5d metal HSE06's gap was about 2 eV wider than the measured one, and in 44 magnetic insulators of 3d metals it missed by 0.7 eV on average."}, "notes": ["The remaining notes are on the crystal's structure and ground state.", "Without a U, r²SCAN can turn an insulating oxide or halide with moments into a metal.", "r²SCAN can give a metal moments that are too large, or that the real one lacks, and can choose the wrong order."], "caution": "Some of these results are doubtful; see the notes after them.", "structure": {"cell": {"a": 7.968}, "sites": [["Sr", "8c", 0.25, 0.25, 0.25], ["Sc", "4a", 0, 0, 0], ["Rh", "4b", 0.5, 0.5, 0.5], ["O", "24e", 0.2571, 0, 0]], "relaxed_in": "r²SCAN", "starting_structure": "a calculated one from the Alexandria database"}, "values": {"band_gap_eV": 0.1, "gap_type": "direct", "valence_top_at": "X", "conduction_bottom_at": "X", "least_direct_gap_eV": 0.1}, "ground_state": {"method": "r²SCAN", "program": "dft", "energy_above_hull_meV_per_atom": 0, "band_gap_eV": 0.0, "magnetic_order": "ferromagnetic"}, "notes_on_the_results": {"notes": ["Both edges belong to the minority spin.", "HSE06's state is the lower of two that were found with the d or f orbitals filled differently, by 17 meV per atom.", "HSE06 can hold up moments and open a false gap in a compound of a 4d or 5d metal that is really a metal, as many ruthenates and molybdates are.", "The remaining notes are on the crystal's structure and ground state.", "The Rh ions lie on a symmetry axis and, by a rough count from the net moment, may have their d level partly filled. Uniform strains that split it led to no clearly lower state, but no run started from a Jahn–Teller distortion that alternates from ion to ion. So r²SCAN could have missed a gap that needs such a distortion, or an order of the orbitals or charges.", "The ground state leaves out spin–orbit coupling, which is strong on Rh, and can change or remove the moments, and with them the order and any gap."]}, "run_times": {"this_property": ["HSE06 single point with band energies, 4 runs (10 atoms, 5×5×5 k-mesh, spin-polarised): from 32 s (bands at 6 k-points) to 57 s (bands at 7 k-points) on 16 vCPUs (AMD EPYC), summing to 3.0 min.", "PBEsol+U single point, 2 runs (10 atoms, 3×3×3 k-mesh, spin-polarised): 3 to 5 s each on 4 vCPUs (AMD EPYC).", "PBEsol+U search for the lowest filling of the orbitals (10 atoms, 3×3×3 k-mesh, spin-polarised, light settings): 46 s on 4 vCPUs (AMD EPYC).", "PBEsol+U single point, 2 runs (10 atoms, 3×3×3 k-mesh, spin-polarised): 5 s each on 4 vCPUs (AMD EPYC).", "Together these used 52 vCPU-minutes."]}}